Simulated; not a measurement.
{"formula": "Ba2TaO4", "space_group": "I4/mmm", "property": "surface energy and work function", "of": {"face": "(1 0 3)", "terminations": ["O, with O at 0.14 Å and Ba at 1.35 Å beneath it as cut", "O, with Ba at 1.21 Å beneath it as cut"]}, "method": {"name": "r²SCAN on a slab", "program": "dft", "known_error": "In our r²SCAN tests, work functions were 0.2 eV too low on average and up to 0.7 (37 faces of 16 crystals), and five elements' mean surface energies within 21% of measurement; compounds' are untested."}, "notes": ["Those differ slightly, which adds to the error of any difference between the runs, and can by itself fail a check.", "The surface stress is rough: in our test on one face of a metal, it went from 0.8 to 1.9 N/m with the mesh and the thickness.", "The cut parts a slightly buckled plane of atoms, and a face that ends in the whole plane can have very different values.", "The cut breaks 26.9 Ba–O (2.69 to 2.89 Å) and 2.7 Ta–O (2.04 Å) bonds per nm², for the two new faces together.", "The slab's two sides differ, so its energy and stress are their means, and any pair of numbers is in the order of the terminations.", "The slab is bare and stoichiometric. A learned potential (PET-OMat) chose its cut and starting positions, from which r²SCAN relaxed it, with its middle held. A reconstruction may have been missed, and no other thickness was tried.", "The values leave out spin–orbit coupling."], "structure": {"cell": {"a": 4.086, "c": 13.428}, "sites": [["Ba", "4e", 0, 0, 0.3507], ["Ta", "2a", 0, 0, 0], ["O", "4c", 0, 0.5, 0], ["O", "4e", 0, 0, 0.1507]], "relaxed_in": "r²SCAN", "starting_structure": "a calculated one from the Alexandria database", "slab": {"atoms": 28, "thickness_A": 12.1, "surface_cell": {"a": 4.09, "b": 9.32, "gamma": 102.7}}}, "values": {"mean_surface_energy_J_per_m2": 0.87, "work_function_eV": [3.11, 2.76], "mean_tensile_surface_stress_averaged_over_directions_N_per_m": -0.4, "outer_atoms_move_out_from_slab_middle_A": [{"O": -0.31}, {"O": -0.32}]}, "ground_state": {"method": "r²SCAN", "program": "dft", "energy_above_hull_meV_per_atom": 37, "magnetic_order": "none"}, "notes_on_the_results": {"notes": ["Another cut of this face gives 0.86 J/m²."]}, "run_times": {"this_property": ["The learned potential PET-OMat, first guess at the structure, which DFT may not use (7 atoms): 6 s on 4 vCPUs (AMD EPYC).", "The learned potential PET-OMat, screening and relaxations of candidate slabs, 3 runs (at most 112 atoms): from 2.6 min (1 face) to 3.8 min (13 faces) on 16 vCPUs, summing to 9.4 min.", "r²SCAN relaxation in a fixed cell (14 atoms, 81 k-points, cell with vacuum, 6 steps): 18 s on 4 vCPUs (Intel Xeon 6975P-C).", "r²SCAN single point (14 atoms, 196 k-points, cell with vacuum): 38 s on 4 vCPUs (Intel Xeon 6975P-C).", "r²SCAN single point (7 atoms, 1,960 k-points): 25 s on 4 vCPUs (AMD EPYC 9R45).", "r²SCAN relaxation in a fixed cell (28 atoms, 45 k-points, cell with vacuum, 10 steps): 4.8 min on 4 vCPUs (AMD EPYC 9R45).", "r²SCAN relaxation in a fixed cell, 3 runs (cell with vacuum): from 62 s (56 atoms, 27 k-points, 8 steps) to 64 s (56 atoms, 18 k-points, 7 steps) on 16 vCPUs (AMD EPYC), summing to 3.1 min.", "r²SCAN single point (28 atoms, 112 k-points, cell with vacuum): 5 s on one H100 GPU.", "r²SCAN single point, 3 runs: from 74 s (7 atoms, 1,848 k-points) to 1.7 min (14 atoms, 952 k-points) on 4 vCPUs, summing to 4.6 min.", "r²SCAN single point, 4 runs: from 23 s (14 atoms, 924 k-points) to 98 s (56 atoms, 56 k-points, cell with vacuum) on 16 vCPUs (AMD EPYC), summing to 4.3 min.", "Together these used 5.2 vCPU-hours and 5 s of an H100.", "These runs were for 5 cuts of its faces together."]}}